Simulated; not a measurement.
{"property": "capture of carriers at a defect's level", "host": "wurtzite BeO", "formula": "BeO", "space_group": "P6_3mc", "defect": "a vacancy of Be", "symbol": "v_Be", "level": "(+1/0)", "series": ["Capture at the levels of v_Be in wurtzite BeO", "Capture at the (+1/0) level of v_Be in wurtzite BeO, alone and with a neighbouring defect", "Capture at the (+1/0) level of defects on a site of Be in wurtzite BeO", "Capture at the (+1/0) level of a vacancy on a cation's site, in several hosts"], "method": "Every value is calculated by DFT, and not measured, in our plane-wave PAW DFT code. Each is under its method's name: the screened hybrid HSE06; DD-r²SCAN, which is r²SCAN with a share of 1/ε∞ = 0.338 of unscreened exact exchange; the middle-range hybrid HISS; or plain r²SCAN, whose gap is too narrow. The cell has 224 sites, on r²SCAN's lattice, with one mean-value k-point and smooth cutoffs centred on 510 eV (HSE06 and HISS) and 540 eV (DD-r²SCAN and r²SCAN). Each charge's start came from a search of many sites, shapes and spins in r²SCAN and HSE06, on an earlier build. HSE06 relaxed those starts. To find two states that a downhill path joins, one charge's structure is then given the other charge and relaxed. Each method relaxed both states at those spins, and followed each along the line through the minima, with closed shells kept unpolarised. Lower electronic states were searched for at both minima's structures, and not at the other points. The points take a looser SCF tolerance than the default, which moved a test's energy by under 0.2 meV. Where the carrier leaves its orbital on the defect, the difference of the two curves is extended as a straight line. Levels have Kumagai and Oba's correction (Phys. Rev. B 89, 195205), and count from that method's own band edges. The ions beyond the cell are added, as a second vibration that a point charge displaces, to the relaxation energies, Huang–Rhys factors, light, barriers and cross-sections. Cross-sections follow Alkauskas, Yan and Van de Walle (Phys. Rev. B 90, 075202), on each method's anharmonic curves. All take HSE06's electron–phonon coupling with the bands within 26 meV of the edge, uncorrected for the cell's charge, and a point charge's Sommerfeld factor at HSE06's harmonic mean mass. That analysis is by our own code. There is no spin–orbit coupling, dispersion term, vibrational entropy or narrowing of the gap by vibrations.", "lab_check": {"result": "This kind missed most of the marks that were set before it was compared with measurements. Only its levels passed. The figures are HSE06's, mostly for Si, Ge and GaN, and no gate oxide or silicon nitride was checked.", "levels": "Passed in HSE06 and DD-r²SCAN, and missed in the other two. 55 of 57 were found, and missed by 0.13 eV on average (10% of the gap), and by up to 0.67. DD-r²SCAN's missed by 0.13, HISS's by 0.18 and r²SCAN's by 0.28. Differences within a host missed by 0.14 eV, which is 90% of their mean size, though those over 0.2 eV had the right sign in 93% of pairs. The only three in oxides (Ga₂O₃ and ZnO) were all about 0.4 eV too shallow (34 to 71% of their depth). HSE06's gaps of GaN and AlN are 8% too narrow, and the other hybrids' 5 to 16% too wide. Oxides' gaps may be further off.", "relaxation_energies": "Missed. 20 were too large by 0.17 eV on average (53% of the measured mean), as an offset and not a factor, and the other hybrids' were larger still. In GaN about 0.07 eV of that comes from how the measured ones are defined. Changes within a host were good to 28%, and those over 0.1 eV had the right sign in 96% of pairs. Ten phonon energies were 37% too low, largely as they leave out the ions beyond the cell.", "light": "Missed. All 16 energies were too low, by 0.45 eV on average (17%; DD-r²SCAN's missed by 12% and HISS's by 11%) and by up to 1.3 in ZnO, though changes over 0.2 eV within a host all had the right sign. Ten widths in GaN were within 11% on average, but their order was unreliable.", "cross_sections": "Missed badly. 30 of 44 got a value. The 16 that release under three times their relaxation energy were off by a median factor of 10, and by up to 10⁵. The other 14 were off by a median factor of about 6,000, and by up to 10¹⁰ or more, nearly all too low, as were all 7 at attractive centres.", "barriers": "Missed. The cross-sections' own had a value for only 11, which missed by 0.02 eV on average, or as much as their size. Of the 16 classical barriers on the curves, 8 were under 0.1 eV, and the rest were 0.12 to 2.3 eV. So a high barrier or a small cross-section here doesn't show that the real capture is slow."}, "known_error": "A random sample, of 69 levels of 25 defects, was repeated in HSE06 in a cell about twice as large, at one k-point. In gaps over 2 eV the levels moved by 0.3% of the gap on average, the relaxation energies by 1.5% of their mean and the barriers by 5% of theirs. In narrower gaps those were 1.3%, 7% and 27%, the last mostly in a few cases. Cross-sections typically moved under twofold, but at worst by over 10⁵ (in Ge). By the later, fuller set of those repeats, about one in nine distances between the minima, and one in seven Huang–Rhys factors, moved by 10% or more. Searching 26 crossings in all coordinates changed their barriers by about 20% of their mean, and lowered 5 by over 0.1 eV. In a small cell, VASP's HSE06 repeated 172 sums of the two relaxation energies to 0.3% of their mean in the wider gaps, and to 0.5% in the narrower. In one more it ended in another electronic state, and was 55% higher. A barrier that rests on an extended curve is rough. Searching 61 defects again, with three times the random moves, found a lower state at 7 of their 183 stable charges (4%).", "definitions": "Q is the mass-weighted distance along the straight line from the higher charge's minimum (x = 0) to the lower's (x = 1). A charge's relaxation energy is its energy at the other's structure above its own minimum. Its phonon energy is from the cell's curvature along Q about that minimum, and its Huang–Rhys factor counts the phonons in its relaxation. A barrier on the curves is the least classical energy at which the two states meet, with the carrier at its band's edge. Tunnelling or a crossing off the line can make a real activation energy far lower, and a repulsive centre's field adds to it. Marcus's is (released − λ)²/4λ, for the mean relaxation energy λ, where the two are within twofold. A capture is inverted if it releases more than the final charge's relaxation energy. Light's energies are vertical ones, between the level and that band's edge. They're given where they lie in the gap and both charges keep the carrier on the defect, and don't show that it glows. A width is at half height, for a Gaussian. It takes one vibration along the line for all those in the cell, and so is narrower than they would give wherever soft and stiff ones both take part. A cross-section is for direct capture by many phonons alone, into one final structure, and is the coefficient over √(3kT/m), with the density-of-states mass. It leaves out capture through excited or hydrogen-like states, other vibrations, Auger capture and light, so a real one can be far larger. The carrier is taken to be in its band, though many oxides trap holes by themselves. A host's atom between the sites, with an empty site beside it, has sometimes just swung aside by about 1 Å, with its bonds whole. A small v is a vacancy.", "notes_with_values_in_HSE06_unless_they_name_another_method": ["Some of these results are doubtful; see the notes after them."], "band_gap_eV": {"HSE06": 9.56, "DD-r²SCAN": 11.71, "HISS": 10.84, "r²SCAN": 8.56}, "level_above_valence_band_eV": {"HSE06": 1.19, "DD-r²SCAN": 2.29, "HISS": 1.65, "r²SCAN": 0.47}, "distance_between_the_minima_u½Å": {"HSE06": 0.91, "DD-r²SCAN": 1.04, "HISS": 1.03, "r²SCAN": 0.57}, "longest_move_of_an_atom_Å": {"HSE06": 0.11, "DD-r²SCAN": 0.16, "HISS": 0.16, "r²SCAN": 0.06}, "part_of_each_relaxation_energy_from_ions_beyond_the_cell_eV": 0.35, "states": [{"charge": 1, "net_spin_μB": 3, "structure_in_HSE06": "A 4-fold site of Be is empty.", "relaxation_energy_eV": {"HSE06": 0.95, "DD-r²SCAN": 1.29, "HISS": 1.24, "r²SCAN": 0.6}, "phonon_energy_meV": {"HSE06": 73, "DD-r²SCAN": 88, "HISS": 88, "r²SCAN": 81}, "Huang_Rhys_factor": {"HSE06": 11.0, "DD-r²SCAN": 13.0, "HISS": 13.0, "r²SCAN": 5.6}}, {"charge": 0, "net_spin_μB": 2, "structure_in_HSE06": "A 4-fold site of Be is empty.", "relaxation_energy_eV": {"HSE06": 0.98, "DD-r²SCAN": 1.36, "HISS": 1.31, "r²SCAN": 0.66}, "phonon_energy_meV": {"HSE06": 92, "DD-r²SCAN": 99, "HISS": 99, "r²SCAN": 89}, "Huang_Rhys_factor": {"HSE06": 9.4, "DD-r²SCAN": 13.0, "HISS": 12.0, "r²SCAN": 6.0}}], "electron_capture": {"reaction": "v_Be(+1) + e⁻ → v_Be(0)", "centre": "attractive", "energy_released_eV": {"HSE06": 8.37, "DD-r²SCAN": 9.42, "HISS": 9.19, "r²SCAN": 8.08}, "barrier_rests_on_an_extended_curve_in": "HSE06, DD-r²SCAN, HISS and r²SCAN", "barrier_on_the_curves_eV": {"HSE06": "over 2.5", "DD-r²SCAN": "over 2.5", "HISS": "over 2.5", "r²SCAN": "over 2.5"}, "Marcus's_barrier_eV": {"HSE06": "over 2.5", "DD-r²SCAN": "over 2.5", "HISS": "over 2.5", "r²SCAN": "over 2.5"}, "emitted_light_eV": {"HSE06": 7.39, "DD-r²SCAN": 8.06, "HISS": 7.88, "r²SCAN": 7.43}, "its_width_at_0_K_eV": {"r²SCAN": 0.65}, "absorbed_light_that_frees_the_carrier_eV": {"HSE06": 9.32, "DD-r²SCAN": 10.7, "HISS": 10.43}, "doubts_on_the_cross_section": "In HSE06 the capture releases over three times its relaxation energy, where one vibration gives far too little, and other routes usually take over. The coupling along the line is very weak, as it is where symmetry forbids it, so other vibrations, or a band just past the edge, may carry the capture. An attractive centre often captures much faster through its hydrogen-like states.", "direct_multiphonon_cross_section_at_300_K_cm²": {"HSE06": "under 1e-24", "DD-r²SCAN": "under 1e-24", "HISS": "under 1e-24", "r²SCAN": "under 1e-24"}, "in_HSE06": {"coupling_eV_per_u½Å": 0.0014, "coupling_taken_at": "v_Be(0)", "Sommerfeld_factor_at_300_K": 18.0}}, "hole_capture": {"reaction": "v_Be(0) + h⁺ → v_Be(+1)", "centre": "neutral", "energy_released_eV": {"HSE06": 1.19, "DD-r²SCAN": 2.29, "HISS": 1.65, "r²SCAN": 0.47}, "barrier_rests_on_an_extended_curve_in": "HSE06", "barrier_on_the_curves_eV": {"HSE06": 0.02, "HISS": 0.07, "r²SCAN": 0.01}, "Marcus's_barrier_eV": {"HSE06": 0.01, "DD-r²SCAN": 0.18, "HISS": 0.03, "r²SCAN": 0.01}, "emitted_light_eV": {"HSE06": 0.25, "DD-r²SCAN": 1.01, "HISS": 0.41}, "its_width_at_0_K_eV": {"DD-r²SCAN": 0.7}, "absorbed_light_that_frees_the_carrier_eV": {"HSE06": 2.17, "DD-r²SCAN": 3.65, "HISS": 2.97, "r²SCAN": 1.13}, "no_cross_section": "No usable electron–phonon coupling was obtained."}, "agreement_between_methods": {"the_level_lies": {"in the gap's lower half": "HSE06, DD-r²SCAN, HISS and r²SCAN"}, "the_lower_barrier_on_the_curves_is": {"the hole's": "HSE06, DD-r²SCAN, HISS and r²SCAN"}, "the_electron's_capture_is": {"inverted": "HSE06, DD-r²SCAN, HISS and r²SCAN"}, "the_hole's_capture_is": {"inverted": "HSE06, DD-r²SCAN and HISS", "not inverted": "r²SCAN"}, "range_of_λ_among_the_hybrids_as_percent_of_its_mean": 30}, "atoms_in_HSE06": {"orbital_that_takes_the_carrier": "By Löwdin's projections at x = 0.5 and one k-point, which can make like atoms differ, it has 42% on O3 (mostly p) and 39% on O1 (mostly p), and 2% on the half of the atoms that is furthest from the defect.", "bonds_and_near_distances_that_change_most_Å_from_+1_to_0": ["Be4–O3 1.676 → 1.559", "Be2–O1 1.657 → 1.566", "O1–Be1 1.656 → 1.566", "Be6–O3 1.659 → 1.570", "O3–Be5 1.660 → 1.570", "O4–O2 2.937 → 3.019", "Be3–O1 1.657 → 1.589", "O3–O2 2.936 → 2.958"], "shortest_distances_between_a_vacancy's_neighbours_Å": ["O–O 2.91 → 2.91 (2.68 in the perfect crystal)", "O–O 2.91 → 2.93 (2.68 in the perfect crystal)", "O–O 2.91 → 2.93 (2.68 in the perfect crystal)", "O–O 2.94 → 2.96 (2.69 in the perfect crystal)", "O–O 2.94 → 2.96 (2.69 in the perfect crystal)", "O–O 2.94 → 3.02 (2.69 in the perfect crystal)"], "columns": "atom | place at x = 0, in Å from the defect's middle | move to x = 1, in Å | moments at x = 0 and 1, in μB | Bader charges likewise", "nearest_atoms": ["O1 | 0.00 0.00 1.78 | 0.03 0.02 -0.02 | 0.58 0.10 | -1.21 -1.64", "O2 | 0.00 1.70 -0.58 | 0.00 0.05 -0.02 | 0.63 0.73 | -1.16 -1.05", "O3 | -1.47 -0.85 -0.58 | 0.02 0.01 -0.01 | 0.63 0.07 | -1.16 -1.67", "O4 | 1.47 -0.85 -0.58 | 0.04 -0.02 -0.02 | 0.64 0.74 | -1.15 -1.05", "Be1 | 0.00 1.61 2.19 | 0.01 -0.08 0.00 | 0.01 0.00 | 1.75 1.75", "Be2 | 1.39 -0.80 2.19 | -0.07 0.04 0.00 | 0.01 0.00 | 1.75 1.75", "Be3 | -1.39 -0.80 2.19 | 0.08 0.05 -0.04 | 0.01 0.00 | 1.75 1.75", "Be4 | -1.34 -0.78 -2.25 | -0.02 -0.01 0.10 | 0.01 0.00 | 1.75 1.75", "Be5 | -2.73 0.04 0.03 | 0.07 -0.06 -0.04 | 0.01 0.00 | 1.75 1.75", "Be6 | -1.33 -2.39 0.03 | -0.02 0.10 -0.04 | 0.01 0.00 | 1.75 1.75"]}, "curves_in_HSE06": {"columns": "x | Q in u½Å | the cell's energy in eV above its own minimum, of v_Be(+1) | of v_Be(0). Brackets mark a point that the curve leaves out, as one charge's electrons are changing their state there or before it, and a dash one that wasn't obtained.", "points": ["-2.13 | -1.95 | 2.598 | –", "-1.59 | -1.45 | 1.412 | –", "-1.07 | -0.97 | 0.614 | –", "-0.50 | -0.46 | 0.134 | (0.947)", "0.00 | 0.00 | 0.000 | (0.631)", "0.25 | 0.23 | 0.033 | 0.409", "0.50 | 0.46 | 0.139 | 0.191", "0.75 | 0.68 | 0.324 | 0.050", "1.00 | 0.91 | 0.599 | 0.000", "1.42 | 1.30 | (1.267) | 0.163", "1.80 | 1.65 | (2.011) | 0.621", "2.18 | 1.99 | – | 1.418", "2.56 | 2.34 | – | 2.618"]}, "host_crystal": {"primitive_cell_Å": ["2.6907 0.0000 0.0000", "-1.3454 2.3303 0.0000", "0.0000 0.0000 4.3706"], "supercell_matrix": [[-3, -5, 1], [-5, -3, -1], [4, 1, -2]], "nearest_image_Å": 12.5, "means_over_directions_in_r²SCAN": {"optical_permittivity": 2.96, "static_permittivity": 6.98, "mean_longitudinal_optical_phonon_meV": 137}, "masses_of_one_band_and_valley_in_HSE06": {"electron": {"density_of_states": 0.57, "harmonic_mean": 0.57}, "hole": {"density_of_states": 1.5, "harmonic_mean": 0.88}}}, "notes_on_the_results": {"notes_with_values_in_HSE06_unless_they_name_another_method": ["In HSE06, DD-r²SCAN and HISS the carrier changes its orbital on the defect between the minima. The curves keep to one orbital, so barriers beyond that change are less sure.", "In DD-r²SCAN and HISS the carrier moves to other atoms on the way to the valence band, and the curves follow it. Its first orbital might give a lower barrier."]}, "run_times": ["HSE06 relaxation and search for lower electronic states in our DFT code, 3 runs (223 atoms): 17 to 31 s each on one H100.", "HSE06 in our DFT code: both charges' relaxations, the points of both curves, and the searches for lower electronic states (223 atoms): 168 s on one H100.", "HSE06 relaxation of the perfect supercell, and band edges in the primitive cell, in our DFT code (224 atoms): 22 s on one H100.", "HSE06 electron–phonon couplings with the band edges in our DFT code (223 atoms): 70 s on one H100.", "DD-r²SCAN in our DFT code: both charges' relaxations, the points of both curves, and the searches for lower electronic states (223 atoms): 248 s on one H100.", "DD-r²SCAN relaxation of the perfect supercell, and band edges in the primitive cell, in our DFT code (224 atoms): 14 s on one H100.", "HISS in our DFT code: both charges' relaxations, the points of both curves, and the searches for lower electronic states (223 atoms): 242 s on one H100.", "HISS relaxation of the perfect supercell, and band edges in the primitive cell, in our DFT code (224 atoms): 36 s on one H100.", "r²SCAN in our DFT code: both charges' relaxations, the points of both curves, and the searches for lower electronic states (223 atoms): 1,025 s on 32 vCPUs (Intel Xeon).", "r²SCAN relaxation of the perfect supercell, and band edges in the primitive cell, in our DFT code (224 atoms): 10 s on 32 vCPUs (AMD EPYC)."]}